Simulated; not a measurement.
{"formula": "Ca4GdO(BO3)3", "space_group": "Cm", "property": "relaxed structure and ground state", "method": {"name": "BLYP", "program": "dft", "in_general": "The crystal is relaxed with density functional theory in a plane-wave PAW code, using BLYP, a GGA functional, with spin. DFT starts from a learned potential's guess (PET-MAD or PET-OMat) where that lies near the starting structure, and from the starting structure too where the guess goes far. A few collinear magnetic orders are tried wherever a moment survives, and the relaxation keeps the starting symmetry unless such an order lowers it. All this is at 0 K, for perfectly ordered crystals, without zero-point energy, spin–orbit coupling, a Hubbard U or long-range dispersion forces."}, "structure": {"cell": {"a": 8.208, "b": 16.315, "c": 3.608, "beta": 101.26}, "sites": [["Ca", "4b", 0, 0.1133, 0], ["Ca", "4b", 0.1224, 0.3191, 0.3323], ["Gd", "2a", 0.36, 0, 0.6778], ["B", "2a", 0.7346, 0, 0.3747], ["B", "4b", 0.3056, 0.1957, 0.7509], ["O", "2a", 0.1869, 0, 0.0963], ["O", "2a", 0.5612, 0, 0.2843], ["O", "4b", 0.1498, 0.173, 0.5543], ["O", "4b", 0.3194, 0.4261, 0.4195], ["O", "4b", 0.3225, 0.2706, 0.9353], ["O", "4b", 0.4424, 0.1441, 0.7574]], "relaxed_in": "BLYP", "starting_structure": "a measured one from the Crystallography Open Database", "before_relaxation": {"space_group": "Cm", "cell": {"a": 8.078, "b": 15.981, "c": 3.552, "beta": 101.26}, "sites": [["Ca", "4b", 0, 0.1127, 0], ["Ca", "4b", 0.1203, 0.3184, 0.3258], ["Gd", "2a", 0.3585, 0, 0.6737], ["B", "2a", 0.7347, 0, 0.3748], ["B", "4b", 0.3076, 0.1944, 0.7556], ["O", "2a", 0.1844, 0, 0.0949], ["O", "2a", 0.5609, 0, 0.2824], ["O", "4b", 0.151, 0.1724, 0.5591], ["O", "4b", 0.3196, 0.4254, 0.4227], ["O", "4b", 0.3275, 0.2684, 0.951], ["O", "4b", 0.4447, 0.143, 0.7518]]}}, "values": {"volume_Å3_per_atom": 13.16, "density_g_per_cm3": 3.57, "formation_energy_eV_per_atom": -3.147, "band_gap_eV": 3.05, "least_direct_gap_eV": 3.05, "magnetic_order": "antiferromagnetic", "net_spin_moment_μB_per_formula_unit": 0.0, "largest_atomic_spin_moment_μB": 6.78}, "measured": ["Measured at an unlisted temperature: a = 8.078 Å, b = 15.981 Å, c = 3.552 Å and β = 101.26° (Mougel et al., Journal of Materials Chemistry, 1998; COD 7209446). The relaxed volume is 5.4% larger. In the measured cell, the relaxed fractional coordinates put every atom within 0.07 Å of its measured place."], "notes_on_the_results": {"notes": ["Relaxed Ca₄GdO(BO₃)₃: space group Cm, 18 atoms in the primitive cell, 13.16 Å³ per atom, 3.57 g/cm³", "Neighbours: Ca1 has 6 O at 2.35 to 2.41 Å [CaO₆ octahedron, angles 80 to 101°]. Ca2 has 8 O (6 at 2.36 to 2.58 and 2 at 2.98 to 2.99 Å). Gd has 6 O at 2.27 to 2.47 Å [GdO₆ octahedron, angles 77 to 105°; 2 more O at 3.29 Å]. B1 and B2 have 3 O at 1.38 to 1.40 Å. O1 has 2 Gd at 2.27 and 2.29 Å and 2 Ca at 2.38 Å. O2 has 1 B at 1.40 Å and 2 Gd at 2.38 and 2.47 Å. O3 and O4 have 1 B at 1.39 Å and 3 Ca at 2.35 to 2.51 Å. O5 has 1 B at 1.38 Å and 4 Ca (3 at 2.37 to 2.58 and 1 at 2.98 Å). O6 has 1 B at 1.40 Å, 2 Ca at 2.38 and 2.40 Å and 1 Gd at 2.45 Å. The shortest Ca–B distance is 2.78 Å, Ca–Ca 3.61 Å, Gd–Gd 3.61 Å and Ca–Gd 3.85 Å.", "Formation energy: −3.147 eV per atom, from fcc Ca (space group Fm-3m), hcp Gd (space group P6_3/mmc, antiferromagnetic in BLYP, unlike the real metal), α-rhombohedral B (space group R-3m) and O₂ molecules.", "Magnetism: antiferromagnetic, with no net moment. Spins are opposed in all of the Gd–Gd pairs at 3.61 Å. The spins form alternating (001) layers, 3.5 Å apart. The moments within atomic spheres, whose radii are about 0.4 of each atom's shortest bond and so grow with it, are Gd ±6.78 μB.", "This is the lowest state found from seven collinear starts. On the structure relaxed from parallel spins, rougher runs with fewer k-points give the states these energies in meV per Gd, by the share of Gd–Gd pairs that are opposed: this order (all at 3.61 Å, none at 8.21 Å and none at 9.13 Å), −3.3; all at 3.61 Å, none at 8.21 Å and all at 9.13 Å, −3.3; all at 3.61 Å, all at 8.21 Å and half at 9.13 Å, −3.3; half at 3.61 Å, all at 8.21 Å and half at 9.13 Å, −1.7; parallel, 0. With the full k-points, and relaxed only where that promised a gain, this state lies 3.2 meV per Gd below parallel spins. Relaxing this order promised next to no gain, so its structure is the one to which the parallel start relaxed. The list leaves out further states, from 0.0 up.", "Band gap (BLYP): 3.05 eV, direct. That is in the zone of the magnetic cell, which is twice as large as the crystal's primitive cell and folds its bands."]}, "run_times": {"this_calculation": ["BLYP single point, 9 runs (spin-polarised): from 11 s (18 atoms, 24 k-points, light settings) to 49 s (36 atoms, 12 k-points, light settings) on 4 vCPUs, summing to 3.9 min.", "BLYP single point, 3 runs (spin-polarised): from 23 s (18 atoms, 180 k-points) to 28 s (72 atoms, 8 k-points, light settings) on 16 vCPUs, summing to 78 s.", "BLYP relaxation (18 atoms, 48 k-points, spin-polarised, 10 steps): 36 s on 16 vCPUs (AMD EPYC).", "BLYP single point with band energies, 2 runs (36 atoms, 90 k-points, spin-polarised): 41 s (bands at 19 k-points) and 81 s (bands at 68 k-points) on 16 vCPUs (AMD EPYC).", "Together these used 79 vCPU-minutes."]}}